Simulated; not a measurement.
{"property": "energy of a planar fault", "host": "AlN", "host_structure": "zinc-blende", "fault": "shifted antiphase boundary on (1 1 0)", "series": ["The shifted antiphase boundary on (1 1 0) in zinc-blende crystals", "Planar faults in zinc-blende AlN"], "definition": "The energy is the excess over the perfect crystal, for each unit of the fault's area. The two elements change places across the boundary, and one side is shifted by 1/4[1 -1 2], so that as built no like atoms bond. As it relaxed, its two sides moved 0.2 Å sideways from the ideal structure's.", "method": "r²SCAN, with plane waves and PAW, in a periodic cell of 76 atoms with no vacuum, and two boundaries in its 59 Å. The learned potential PET-MAD relaxed 4 shaken starts, and 4 in cells doubled in the plane. r²SCAN relaxed the ideal structure, the potential's lowest and a shake of the best, with the atoms and the cell's third vector free. No atom was added or removed. The plane waves faded out smoothly about a cutoff of 510 eV, with Gaussian smearing of 0.01 eV, and energies are taken to zero width. It was relaxed on 9×6×1 k-points, and its energy is on 15×11×1. The DFT code's search for lower electronic states ran on each final structure, and included magnetic ones. HSE06, PBEsol and LDA repeated it as single points on r²SCAN's structures, at 480, 480 and 480 eV. The structures were scaled by 1.002 for PBEsol and 0.994 for LDA, which brings the pure host to that functional's own volume. HSE06 took the coarser mesh, and its energies add r²SCAN's change from that to the finer one. TASK gave band edges alone. There is no spin–orbit coupling, and no vibration or temperature. Neighbours are listed out to 2.31 Å, or to 1.22 times the nearest one's distance if that is more.", "known_errors": "Boundaries of this sort haven't been checked against measurements. Cells half as long again moved 14 faults' energies by 1.2 mJ/m² (0.5%) on average, and at most by 9 (2.5%). A search with about three times the starts changed none of 19 boundaries drawn at random.", "fault_energy_mJ_per_m2": {"r2SCAN": 1139, "HSE06": 1113, "PBEsol": 1119, "LDA": 1178}, "agreement": "The methods agree on the sign. They span 65, or 6% of their mean size.", "band_edges": {"about": "These are one-electron levels of the repeated cell, with no exciton. Each shift is from the perfect crystal's edge, aligned by the atoms' potentials midway between faults, and a narrowing over the gap means that the bands overlap. r²SCAN looked for the edges at the crystal's valleys and along lines of the plane's zone, and the other functionals took its best k-points, which are in the cell's first two reciprocal vectors. A share is a level's within 4 Å of a fault's middle, where 32% of the atoms lie. A level that the fault binds weakly or repels depends on the faults' spacing. A shift away from the gap comes from the repetition, and a lone fault has none. Against 12 measured falls of an exciton's energy at stacking faults, HSE06's narrowing had a median error of 23% (0.03 eV). It was within 15% for six of seven faults in 4H-SiC and 78% too large for the (4,1) fault, and 31 to 52% too small in GaN, ZnO and GaAs. Other boundaries' levels weren't checked. Cells half as long again moved five narrowings by 0.02 eV (14%) on average, and more than doubled 3C-SiC's, which is polar.", "HSE06": {"perfect_gap_eV": 4.544, "narrowing_eV": 0.109, "last_filled_level": {"shift_eV": 0.184, "share_near_a_fault": 1.0, "k_in_the_plane": [0.0, 0.0]}, "first_empty_level": {"shift_eV": 0.075, "share_near_a_fault": 0.13, "k_in_the_plane": [0.5, 0.0]}}, "r2SCAN": {"perfect_gap_eV": 3.943, "narrowing_eV": 0.127, "last_filled_level": {"shift_eV": 0.199, "share_near_a_fault": 1.0, "k_in_the_plane": [0.0, 0.0]}, "first_empty_level": {"shift_eV": 0.072, "share_near_a_fault": 0.13, "k_in_the_plane": [0.5, 0.0]}}, "TASK": {"perfect_gap_eV": 4.663, "narrowing_eV": 0.133, "last_filled_level": {"shift_eV": 0.211, "share_near_a_fault": 1.0, "k_in_the_plane": [0.0, 0.0]}, "first_empty_level": {"shift_eV": 0.077, "share_near_a_fault": 0.12, "k_in_the_plane": [0.5, 0.0]}}, "agreement_on_the_narrowing": "The methods agree on the sign. They span 0.024, or 20% of their mean size."}, "at_the_fault_r2SCAN": {"energy_for_each_cell_of_the_plane_meV": 960.3, "area_of_that_cell_ang2": 13.5, "on_the_coarser_mesh_mJ_per_m2": 1139, "expansion_along_the_normal_ang": 0.218, "nearest_inequivalent_atoms": [{"element": "Al", "height_ang": -3.98, "neighbours_ang": "3 N at 1.891, 1 N at 1.901", "bader_charge_e": 2.49}, {"element": "N", "height_ang": -3.97, "neighbours_ang": "3 Al at 1.891, 1 Al at 1.904", "bader_charge_e": -2.49}, {"element": "N", "height_ang": -2.43, "neighbours_ang": "1 Al at 1.860, 2 Al at 1.884, 1 Al at 1.901", "bader_charge_e": -2.5}, {"element": "Al", "height_ang": -2.41, "neighbours_ang": "1 N at 1.849, 2 N at 1.884, 1 N at 1.904", "bader_charge_e": 2.5}, {"element": "Al", "height_ang": -0.96, "neighbours_ang": "1 N at 1.860, 2 N at 1.872, 1 N at 1.903", "bader_charge_e": 2.49}, {"element": "N", "height_ang": -0.93, "neighbours_ang": "1 Al at 1.849, 2 Al at 1.872, 1 Al at 1.903", "bader_charge_e": -2.49}]}, "starts_on_the_coarser_mesh_r2SCAN": [{"start": "the ideal structure", "atoms": 76, "energy_mJ_per_m2": 1139, "sideways_move_from_the_ideal_ang": 0.24, "ended": "as the one given"}, {"start": "the potential's lowest", "atoms": 76, "energy_mJ_per_m2": 1139, "sideways_move_from_the_ideal_ang": 0.24}, {"start": "a shake of the best", "atoms": 76, "energy_mJ_per_m2": 1139, "sideways_move_from_the_ideal_ang": 0.24}], "perfect_crystal_r2SCAN": {"space_group": "F-43m (216)", "unstrained_cell_to_which_the_indices_refer": {"a_ang": 4.37, "b_ang": 4.37, "c_ang": 4.37, "alpha": 90.0, "beta": 90.0, "gamma": 90.0}, "bulk_modulus_at_fixed_shape_and_sites_GPa": 210, "unstrained_gap_eV": 3.94, "atoms": [{"element": "Al", "neighbours_ang": "4 N at 1.892", "bader_charge_e": 2.49}, {"element": "N", "neighbours_ang": "4 Al at 1.892", "bader_charge_e": -2.49}]}, "structure_r2SCAN": {"space_group": "Pmmn (59)", "cell_ang": [[3.09, 0.0, 0.0], [0.0, 4.37, 0.0], [0.0, 0.0, 59.15]], "atoms_ang": ["Al 1.545 2.303 0.549", "N 0.000 3.395 0.548", "Al 0.000 0.118 2.093", "N 1.545 1.210 2.094", "Al 1.545 2.303 3.639", "N 0.000 3.396 3.639", "Al 0.000 0.118 5.184", "N 1.545 1.211 5.184", "Al 1.545 2.304 6.728", "N 0.000 3.396 6.729", "Al 0.000 0.118 8.276", "N 1.545 1.211 8.273", "Al 1.545 2.307 9.813", "N 0.000 3.397 9.821", "Al 0.000 0.121 11.379", "N 1.545 1.200 11.359", "Al 1.545 2.333 12.833", "N 0.000 3.390 12.863", "N 1.545 2.073 14.719", "Al 0.000 3.130 14.749", "N 0.000 -0.107 16.223", "Al 1.545 0.971 16.203", "N 1.545 2.066 17.761", "Al 0.000 3.156 17.769", "N 0.000 -0.118 19.308", "Al 1.545 0.975 19.306", "N 1.545 2.067 20.853", "Al 0.000 3.159 20.853", "N 0.000 -0.118 22.398", "Al 1.545 0.974 22.398", "N 1.545 2.067 23.943", "Al 0.000 3.159 23.943", "N 0.000 -0.118 25.488", "Al 1.545 0.975 25.488", "N 1.545 2.067 27.033", "Al 0.000 3.160 27.033", "N 0.000 -0.118 28.578", "Al 1.545 0.975 28.578", "N 1.545 2.067 30.123", "Al 0.000 3.160 30.123", "N 0.000 -0.118 31.669", "Al 1.545 0.975 31.668", "N 1.545 2.067 33.214", "Al 0.000 3.159 33.214", "N 0.000 -0.118 34.759", "Al 1.545 0.974 34.759", "N 1.545 2.067 36.304", "Al 0.000 3.159 36.303", "N 0.000 -0.118 37.848", "Al 1.545 0.975 37.851", "N 1.545 2.066 39.396", "Al 0.000 3.156 39.388", "N 0.000 -0.107 40.934", "Al 1.545 0.971 40.954", "N 1.545 2.073 42.438", "Al 0.000 3.130 42.408", "Al 1.545 2.333 44.324", "N 0.000 3.390 44.294", "Al 0.000 0.121 45.778", "N 1.545 1.200 45.798", "Al 1.545 2.307 47.344", "N 0.000 3.397 47.336", "Al 0.000 0.118 48.881", "N 1.545 1.211 48.883", "Al 1.545 2.304 50.428", "N 0.000 3.396 50.428", "Al 0.000 0.118 51.973", "N 1.545 1.211 51.973", "Al 1.545 2.303 53.518", "N 0.000 3.396 53.518", "Al 0.000 0.118 55.063", "N 1.545 1.210 55.063", "Al 1.545 2.303 56.608", "N 0.000 3.395 56.608", "Al 0.000 0.118 58.153", "N 1.545 1.210 58.153"]}, "run_times": ["r²SCAN relaxation of the perfect crystal, in the DFT code (2 atoms): 7 s on 8 vCPUs (AMD EPYC).", "a search of a boundary's structures on the learned potential PET-MAD (76 atoms): 55 s on 16 vCPUs (AMD EPYC).", "r²SCAN relaxation of a fault, with single points of it and of the perfect crystal, in the DFT code (76 atoms): 1,085 s on 16 vCPUs (Intel Xeon).", "HSE06 single points on r²SCAN's structures, in the DFT code (76 atoms): 1,072 s on 32 vCPUs (Intel Xeon).", "PBEsol search for the perfect crystal's volume, in the DFT code (2 atoms): 5 s on 8 vCPUs (Intel Xeon).", "PBEsol single points on r²SCAN's structures, in the DFT code, 2 runs (76 atoms): 35 to 96 s each on 16 vCPUs (AMD EPYC, Intel Xeon).", "LDA search for the perfect crystal's volume, in the DFT code (2 atoms): 5 s on 8 vCPUs (Intel Xeon).", "LDA single points on r²SCAN's structures, in the DFT code, 2 runs (76 atoms): 52 to 56 s each on 16 vCPUs (AMD EPYC, Intel Xeon).", "TASK single points on r²SCAN's structures, in the DFT code, 2 runs (76 atoms): 99 to 144 s each on 16 vCPUs (AMD EPYC, Intel Xeon)."]}